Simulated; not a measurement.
{"formula": "Ca3Pd2Ga4", "space_group": "C2/m", "property": "electric field gradients and quadrupole couplings", "method": {"name": "r²SCAN", "program": "our DFT code", "known_error": "In our tests on 74 crystals, 83 quadrupole couplings of various elements lay typically 10% from the measured ones, and within 25% four times in five, though small ones can be far off."}, "notes": ["The gradients are for atoms at rest. Vzz is the tensor's principal value of largest size. A coupling is the size of eQVzz/h, for the isotope's tabulated quadrupole moment Q (Stone, IAEA, INDC(NDS)-0833, 2021). A site's number counts its element's sites in the structure's order.", "The gradient at Pd is what is left of large parts that cancel. In our repeats of gradients over 0.3 × 10²¹ V/m² that passed our other checks, our DFT code's and VASP's sizes differed by over a quarter at 3 of 36 sites of Pd and 12 of 55 of Pt."], "caution": "Some of these results are doubtful; see the notes after them.", "values": {"sites": {"Ca1": {"Vzz_1e21_V_per_m2": -2.25, "asymmetry": 0.43, "isotope": "43Ca", "quadrupole_coupling_size_MHz": 2.22, "highest_NQR_line_MHz": 0.467}, "Ca2": {"Vzz_1e21_V_per_m2": -0.13, "asymmetry": 0.96, "isotope": "43Ca", "quadrupole_coupling_size_MHz": 0.125, "highest_NQR_line_MHz": 0.024}, "Pd": {"Vzz_1e21_V_per_m2": -4.78, "asymmetry": 0.28, "isotope": "105Pd", "quadrupole_coupling_size_MHz": 76.2, "highest_NQR_line_MHz": 22.5}, "Ga1": {"Vzz_1e21_V_per_m2": -5.1, "asymmetry": 0.93, "Vzz_axis": "along b", "isotope": "69Ga", "quadrupole_coupling_size_MHz": 21.1, "highest_NQR_line_MHz": 12.0}, "Ga2": {"Vzz_1e21_V_per_m2": 3.49, "asymmetry": 0.79, "Vzz_axis": "at 77° to its shortest bond (to Pd)", "isotope": "69Ga", "quadrupole_coupling_size_MHz": 14.4, "highest_NQR_line_MHz": 7.93}}}, "structure": {"cell": {"a": 10.842, "b": 4.353, "c": 8.537, "beta": 105.87}, "sites": [["Ca", "2a", 0, 0, 0], ["Ca", "4i", 0.3785, 0, 0.3052], ["Pd", "4i", 0.3176, 0, 0.6531], ["Ga", "4i", 0.103, 0, 0.4231], ["Ga", "4i", 0.2723, 0, 0.9288]], "relaxed_in": "r²SCAN", "starting_structure": "a calculated one from the Alexandria database"}, "ground_state": {"method": "r²SCAN", "program": "our DFT code", "energy_above_hull_meV_per_atom": 36, "magnetic_order": "none"}, "notes_on_the_results": {"notes": ["By Löwdin's projections, Ga1's p orbital along the axis of Vzz holds 0.81 electrons, and the two across it 0.74 each on average; Ga2's p orbital along the axis of Vzz holds 0.88 electrons, and the two across it 0.82 each on average. These counts move charge from anions to cations, so they compare only between sites with like neighbours, and to about 0.03 electron. In our tests an imbalance of under 0.2 electron followed the gradient poorly.", "At Ca1, Ca2 and Pd, a coarser mesh of k-points may change the gradient by up to a quarter, or by 0.04 × 10²¹ V/m² where it is small.", "Where the asymmetry is near 1, Vzz's sign and axis say little."]}, "run_times": {"this_property": ["Our DFT code, r²SCAN single point with electric field gradients, 2 runs (9 atoms): 19 s (960 k-points) and 34 s (2,304 k-points) on 16 vCPUs (AMD EPYC).", "Our DFT code, r²SCAN single point (9 atoms, 480 k-points): 18 s on 16 vCPUs (AMD EPYC).", "Together these used 19 vCPU-minutes."]}}